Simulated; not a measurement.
{"formula": "P3N3Cl3F3", "space_group": "Cmc2_1", "property": "lattice thermal conductivity", "of": {"temperature_K": 600}, "method": {"name": "the phonons' Boltzmann equation with three-phonon, four-phonon and isotope scattering, and wave-like tunnelling between branches, on forces from r²SCAN+rVV10", "program": "The DFT code, phono3py 4.13 and FourPhonon 1.3, with our own scripts for the force constants", "known_error": "In our tests near 300 K, some in PBEsol, crystals that were too anharmonic for this method or had imaginary modes came out at 0.3 to 4 times the measured value."}, "notes": ["An element's sites are numbered in the order in which the structure lists them.", "Wavevectors q are in the reciprocal axes of the conventional cell.", "The remaining notes are on the crystal's structure and ground state.", "In a crystal of molecules, the gap in r²SCAN+rVV10 was typically 35 to 45% narrower than by G₀W₀ in our tests."], "caution": "Some of these results are doubtful; see the notes after them.", "values": {"conductivity_W_per_m_K": null}, "structure": {"cell": {"a": 12.408, "b": 9.254, "c": 7.467}, "sites": [["P", "4a", 0, 0.1639, 0], ["P", "8b", 0.1109, 0.3087, 0.2621], ["N", "4a", 0, 0.3639, 0.3408], ["N", "8b", 0.1089, 0.1999, 0.0991], ["Cl", "4a", 0, 0.2442, 0.7529], ["Cl", "8b", 0.2079, 0.4738, 0.2092], ["F", "4a", 0, 0.0005, 0.9563], ["F", "8b", 0.1742, 0.2357, 0.4153]], "relaxed_in": "r²SCAN+rVV10", "starting_structure": "a measured one from the Crystallography Open Database"}, "ground_state": {"method": "r²SCAN+rVV10", "program": "dft", "energy_above_hull_meV_per_atom": 24, "magnetic_order": "none"}, "notes_on_the_results": {"notes": ["The conductivity isn't settled, since the calculation gives its phonons a mean width of 29.8% of their frequencies, counting none as over 100%, which is too wide for the method, whose limit is 8%. That width may be the method's error, since the crystal has stiff bonds, with phonons up to 1294 cm⁻¹, and where such bonds swing, as in a molecular ion, this method can overstate four-phonon scattering. Without four-phonon scattering, whose calculated rates are unsure once they are so high, the mean width would be 5.7%. The fitted force constants give no imaginary phonon.", "Much of the heat would pass by tunnelling between modes, which this method overestimates in a crystal of weakly bound layers, chains or molecules. The solution itself came to 0.71 W/(m K), as a mean over directions. That and the figures below may be far off, and count as no values. In our tests, crystals that were too anharmonic mostly came out at 0.4 to 0.9 times their measured conductivities, but CuI at 4 times. The force constants were fitted to the forces in 70 randomly displaced supercells, with Born charges found by perturbation theory with r²SCAN.", "By direction, the solution came to 0.77 W/(m K) along a, 0.64 along b and 0.71 along c. The lowest isn't settled, since much of it is tunnelling between modes, which this method overestimates across weakly bound layers or chains. The middle principal value, 0.71, may be too high, since 95% of it is tunnelling between modes, which this method overestimates across weakly bound chains or molecules.", "The heat capacity is 2.03 MJ/(m³ K). In displacements as large as classical thermal motion's, the cubic forces are 18% of the harmonic ones. The strongest bonds set that figure, which says little of a loosely held atom. Over all the modes, most of which carry little heat, the phonons' widths are on average 29.8% of their frequencies, and would be 5.7% without four-phonon scattering. Four-phonon collisions make 66% of the scattering of those that carry the heat.", "Half of the heat is carried by phonons below 37 cm⁻¹, and nine tenths below 667, in a spectrum that reaches 1294 and whose widest gap runs from 965 to 1180. Half is carried by free paths of over 0.26 nm, in modes that hold 2.1% of the heat capacity. Half is carried by phonons that are faster than 1.2 km/s, and half by those that live longer than 0.33 ps. These medians follow whichever modes still carry the heat, so more scattering can raise them.", "By frequency, in steps of 100 cm⁻¹ from zero, the shares of the heat are 68, 0, 4, 3, 1, 9, 5, 2, 2 and 1%, with 4% above 1000. By branch, counted from the lowest at each wavevector, the first 6 carry 15, 25, 12, 3, 4 and 2%, and the other 66 together 39%.", "These are the 8 modes with the largest shares of the heat on this mesh of 210 wavevectors, each with its number of equivalent wavevectors, its frequency, speed and lifetime, and their joint share: branch 2 at q = (0, 0, 1/7), ×2, 12 cm⁻¹, 1.8 km/s, 3.3 ps, 4.8%; branch 2 at q = (0, 1/5, 1/7), ×4, 20 cm⁻¹, 1.9 km/s, 1.2 ps, 4.2%; branch 3 at q = (1/3, 0, 0), ×2, 27 cm⁻¹, 2.6 km/s, 0.58 ps, 2.8%; branch 3 at q = (0, 0, 1/7), ×2, 22 cm⁻¹, 3.1 km/s, 0.59 ps, 2.6%; branch 2 at q = (0, 1/5, 0), ×2, 14 cm⁻¹, 1.9 km/s, 1.3 ps, 2.6%; branch 2 at q = (1/3, 1/5, 0), ×4, 18 cm⁻¹, 1.5 km/s, 0.72 ps, 1.8%; branch 2 at q = (1/3, 0, 0), ×2, 19 cm⁻¹, 1.8 km/s, 0.74 ps, 1.8%; branch 2 at q = (1/3, 0, 1/7), ×4, 20 cm⁻¹, 1.8 km/s, 0.50 ps, 1.8%. The modes nearest Γ also stand for the longer waves that the mesh misses, so their shares, and those of the lowest frequencies, depend on the mesh. The four-phonon rates are sampled at random, so the lifetime and share of a mode that is scattered mostly that way can be far off.", "It would be 15% higher without four-phonon scattering, the same with one isotope of each element, and the same by relaxation times, which treat every collision as resisting the flow. Tunnelling between modes gives 96% of it, or 0.68 W/(m K), which is left out of the shares of the heat above. In grains of 100 nm, whose walls scatter every phonon, it is 0.71 W/(m K), or 100% as much. That includes 0.68 W/(m K) of tunnelling, which was calculated again with the walls' scattering added to the modes' widths. Of the heat in those grains, tunnelling aside, half is carried below 38 cm⁻¹ and nine tenths below 667, and the lowest three branches carry 51%. Tunnelling isn't calculated again for the mean values without four-phonon scattering and with one isotope of each element, but is held at 0.68 W/(m K).", "By the fitted force constants, the lowest optical mode at Γ is 39 cm⁻¹, with 55% of its kinetic energy on Cl (46% on Cl2), 27% on F (22% on F2) and 12% on P (11% on P2); and the lowest mode of the waves that double the cell, at q = (1/2, 1/2, 0), is 24 cm⁻¹, with 33% of its kinetic energy on Cl (19% on Cl2 and 14% on Cl1), 30% on F (15% on F2 and 15% on F1), 24% on P (18% on P2) and 12% on N. Under 40 cm⁻¹ the fit can be off by tens of cm⁻¹, and can hide a weak instability. A mode can be low because its atoms are heavy, so these shares needn't show which atom is held most loosely.", "At 600 K its phonons are strongly damped. Heat then also shifts their frequencies, which is left out, and can change the value by a third or more. The widths and the four-phonon share may be too high, and the conductivity too low, since the crystal has stiff bonds, with phonons up to 1294 cm⁻¹, and where such bonds swing, as in a molecular ion, this method can overstate four-phonon scattering.", "A separate calculation of its harmonic spectrum, by frozen waves, found no imaginary mode at its own wavevectors.", "The remaining notes are on the crystal's structure and ground state.", "Its volume ends 9% smaller than in the measured structure from which it began. The calculation leaves out thermal and zero-point expansion."]}, "run_times": {"this_property": ["Drawing of randomly displaced supercells: 2 s on 4 vCPUs (Intel Xeon).", "r²SCAN+rVV10 single point, 74 runs: from 5 s (96 atoms, 2 k-points) to 41 s (120 atoms, 2 k-points) on 16 vCPUs, summing to 19 min.", "r²SCAN DFPT permittivity and Born charges with their ground state (24 atoms, 3×3×3 k-mesh, further k-points of its own for the field's response): 20 s on 16 vCPUs (Intel Xeon).", "phono3py and FourPhonon, phonon Boltzmann transport with three-phonon scattering and randomly sampled four-phonon processes, after a fit of force constants to given forces (24 atoms, 210 three-phonon q-points): 6.6 min on 16 vCPUs (AMD EPYC).", "Together these used 7.0 vCPU-hours."]}}